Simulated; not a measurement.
{"formula": "CaNiGe2O6", "space_group": "C2/c", "property": "magnetic ordering temperature, exchange couplings and magnons", "method": {"name": "r²SCAN+U (U = 2.4 eV on Ni) fit to collinear orders' energies, with a classical Monte Carlo", "program": "The DFT code and UppASD 6.0.2", "known_error": "On oxides and fluorides with a U it was mostly too low, and came within a quarter of the measured ordering temperature for 7 of 9 in our first test but only 1 of 11 in a second, where it gave 0.1 to 2 times the measured one, and it was far too high for a ferromagnetic iodide."}, "notes": ["The couplings are from the energies of collinear orders, with the relaxed crystal held. 14 runs were made, in cells of up to 40 atoms. The k-meshes have 24 to 48 points.", "The magnons are from linear spin-wave theory without anisotropy.", "The Curie–Weiss temperature is much rougher than an ordering temperature, and can have the wrong sign where couplings compete.", "A coupling's neighbours are the number of such pairs that an atom of its first site has, on average.", "With the same couplings, quantum spins S would have mean-field and Curie–Weiss temperatures (S + 1)/S times as large as these classical ones.", "With a U the couplings and magnons may still be too strong. Classical spins order too low, which can hide that in the temperature.", "The remaining notes are on the crystal's structure and ground state.", "In our tests on oxides of divalent Mn or Ni, the gap in r²SCAN with a U was mostly too narrow, by up to 1.8 eV.", "r²SCAN+U can choose the wrong magnetic order, or give one to a crystal that really has none."], "structure": {"cell": {"a": 10.123, "b": 8.917, "c": 5.414, "beta": 105.36}, "sites": [["Ca", "4e", 0, 0.1973, 0.25], ["Ni", "4e", 0, 0.5877, 0.25], ["Ge", "8f", 0.2152, 0.0987, 0.7763], ["O", "8f", 0.108, 0.4098, 0.1328], ["O", "8f", 0.1371, 0.2645, 0.6587], ["O", "8f", 0.1402, 0.0299, 0.0183]], "relaxed_in": "r²SCAN+U (U = 2.4 eV on Ni)", "starting_structure": "a calculated one from the Materials Project"}, "values": {"neel_temperature_K": 13, "mean_field_temperature_K": 19, "curie_weiss_temperature_K": -5.3, "model_keeps_the_order": true, "magnon_bandwidth_meV": 6.6, "fastest_magnon_speed_km_per_s": 2.3, "slowest_magnon_speed_km_per_s": 1.1, "mean_spins_with_what_they_induce_μB": {"Ni": 2.0}, "chief_couplings": [{"pair": "Ni–Ni", "distance_Å": 3.13, "neighbours": 2, "spins": "parallel", "J_meV": 0.87}, {"pair": "Ni–Ni", "distance_Å": 5.84, "neighbours": 2, "spins": "opposed", "J_meV": -1.19}, {"pair": "Ni–Ni", "distance_Å": 6.75, "neighbours": 4, "spins": "opposed", "J_meV": -0.16}, {"pair": "Ni–Ni", "distance_Å": 6.97, "neighbours": 2, "spins": "opposed", "J_meV": -0.04}]}, "ground_state": {"method": "r²SCAN+U", "program": "dft", "energy_above_hull_meV_per_atom": 6, "magnetic_order": "antiferromagnetic"}, "notes_on_the_results": {"notes": ["They are fitted to E = −Σ J e·e over pairs of unit vectors, so a positive J favours parallel spins. There are 5 couplings, out to 7.0 Å, which take in those of longer bonds. Of the couplings, 1 is too small to tell from none, and taken as none. The fit misses the energies by 0.01 meV per spin, where those energies span 4.2 meV per spin.", "All of one atom's couplings add up to: Ni +4.84 meV. In such a sum each counts as positive where it favours this order. In the model, parallel spins lie 3.1 meV per spin above this order, with the structure held.", "In the model this order is stable against every small turn, so no spiral, canting or other order lies lower."]}, "run_times": {"this_property": ["r²SCAN+U single point, 12 runs (40 atoms, spin-polarised): from 13 s to 28 s (both of those: 24 k-points) on 16 vCPUs (AMD EPYC), summing to 3.3 min.", "r²SCAN+U single point, 2 runs (20 atoms, 48 k-points, spin-polarised): 17 to 30 s each on 4 vCPUs (AMD EPYC).", "UppASD, classical Heisenberg Monte Carlo temperature scan with the model's ground state and spin waves (4 spins and 20 couplings per cell, supercells of some thousands of spins): 20 s on 16 vCPUs (AMD EPYC).", "Together these used 62 vCPU-minutes."]}}